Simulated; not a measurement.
{"formula": "NH4MnCl3", "space_group": "P2_1/c", "property": "refractive index and optical absorption", "method": {"name": "r²SCAN+U+rVV10 by independent particles, moved to HSE06's gap, without excitons, local fields, phonons or spin–orbit coupling", "program": "dft", "known_error": "We have no test on magnets, and in our tests on 54 other crystals with direct gaps over 1.2 eV, it missed the refractive index measured below the gap by 3% on average."}, "notes": ["In a magnet one shift for all transitions is crude, and those within an ion's own shell, which colour many such crystals, are missing. Local fields would lower the index and the absorption most for light polarised perpendicular to its chains.", "The onsets share the error of HSE06's gap. We have no test on such salts of divalent manganese, and in our tests on ten ionic halides without moments, to which it gave 4 to 6 eV, HSE06 was 1.1 to 2.6 eV narrower than the measured band gap.", "Coordinates of k are in the reciprocal axes of the conventional cell.", "The remaining notes are on the crystal's structure and ground state.", "In our tests on five chlorides and bromides, the gap in r²SCAN with a U was up to 1.5 eV too narrow.", "r²SCAN+U+rVV10 can choose the wrong magnetic order, or give one to a crystal that really has none."], "values": {"refractive_index_at_long_wavelengths": 1.71, "electronic_permittivity": 2.93, "refractive_index_at_589_nm": 1.74, "birefringence_at_long_wavelengths": 0.003, "birefringence_at_589_nm": 0.003, "abbe_number": 42, "onset_of_direct_absorption_at_1_per_μm_eV": 5.36, "onset_above_band_gap_eV": 0.02, "onset_of_direct_absorption_at_10_per_μm_eV": 5.54, "direct_absorption_at_589_nm_per_μm": 0, "efficiency_of_an_ideal_solar_cell_0.5_μm_thick_by_direct_absorption_percent": 0.0}, "structure": {"cell": {"a": 7.011, "b": 6.209, "c": 14.034, "beta": 119.97}, "sites": [["N", "4e", 0.3331, 0.1934, 0.333], ["H", "4e", 0.1907, 0.2455, 0.2649], ["H", "4e", 0.3403, 0.2475, 0.4041], ["H", "4e", 0.3317, 0.4717, 0.8336], ["H", "4e", 0.4695, 0.2434, 0.3294], ["Mn", "2a", 0, 0, 0], ["Mn", "2c", 0, 0, 0.5], ["Cl", "4e", 0.1292, 0.7479, 0.9012], ["Cl", "4e", 0.1976, 0.749, 0.6633], ["Cl", "4e", 0.3268, 0.2519, 0.5644]], "relaxed_in": "r²SCAN+U+rVV10 (U = 1.7 eV on Mn)", "starting_structure": "a calculated one from the Alexandria database"}, "ground_state": {"method": "r²SCAN+U+rVV10", "program": "dft", "energy_above_hull_meV_per_atom": 0, "magnetic_order": "ferrimagnetic"}, "notes_on_the_results": {"notes": ["Every transition is moved up by 0.85 eV, which makes the least direct gap 5.36 eV, as in HSE06. The band gap in HSE06 is 5.34 eV, and without a phonon or the flip of a spin nothing is absorbed between the two.", "The transition across r²SCAN+U+rVV10's least direct gap, at a point near k = (0, 0.33, 0), is weak: its Kane energy 2|p|²/m is 0.32 eV, as a mean over polarisations. Several states lie at each end, and the Kane energy is summed over those at one end. The first transition at that point whose mean Kane energy is 1 eV or more lies 1.38 eV higher.", "Some polarisation reaches 1 per μm at 5.36 eV, and at 5.55 eV all of them do, a spread of 0.18 eV. The first polarisation lies at 7° from a and the last along b, 90° apart.", "Up to 12 eV, the mean ε₂, smoothed by 0.1 eV, has 6 peaks, of which the lowest in energy and the most prominent are 0.74 at 5.6 eV, 2.2 at 6.9 eV, 2.8 at 7.5 eV and 4.0 at 9.6 eV.", "The remaining notes are on the crystal's structure and ground state.", "Its opposed Mn moments are equal, as in an antiferromagnet, and it counts as ferrimagnetic only because no symmetry relates their sites."]}, "run_times": {"this_property": ["HSE06 single point with band energies (36 atoms, 12 k-points, bands at 6 k-points, spin-polarised): 29 s on 16 vCPUs (AMD EPYC).", "r²SCAN+U+rVV10 single point with independent-particle optics (36 atoms, 80 k-points, 40-point k-mesh for the optics, 221 bands, k·p interpolation between the k-points, spin-polarised): 2.0 min on 16 vCPUs (Intel Xeon).", "r²SCAN+U+rVV10 single point with independent-particle optics (36 atoms, 80 k-points, 1 k-point for the optics, 90 empty bands, spin-polarised): 95 s on 16 vCPUs (Intel Xeon).", "Together these used 66 vCPU-minutes."]}}